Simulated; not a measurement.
{"formula": "K2CaCr2O8·2H2O", "space_group": "P-1", "property": "Bader charges", "method": {"name": "r²SCAN, with Bader's analysis of the density", "program": "our DFT code", "known_error": "In our tests on over 100 crystals, our DFT code's and VASP's mean charges of an element differed by 0.01 e in the median, and by about 0.3 e at most, in perchlorates, where our DFT code's match a calculation with all the electrons."}, "notes": ["Sites are numbered by element in the order of the structure's list, and are given only where an element's atoms differ by 0.05 e or more.", "A Bader charge is not an oxidation state: in a salt it's usually smaller, and in an alloy it also counts how the atoms share the space.", "Our own script averages the atoms' charges, and gives any maximum of the density on a bond between two like atoms of a non-metal or metalloid to those atoms.", "The remaining notes are on the crystal's structure and ground state.", "In a chromate or an alkali metal's vanadate, the gap in r²SCAN can be too wide, as four were by 15 to 23% in our tests."], "values": {"mean_charges_e": {"K": 0.89, "Ca": 1.66, "Cr": 2.19, "O": -1.04, "H": 0.64}, "charges_of_unlike_sites_e": {"O1": -1.29, "O2": -1.02, "O3": -0.99, "O4": -0.87, "O5": -1.02}, "mean_basin_volumes_Å3": {"K": 19.5, "Ca": 12.0, "Cr": 7.3, "O": 18.1, "H": 1.6}}, "structure": {"cell": {"a": 5.95, "b": 6.484, "c": 7.652, "alpha": 109.68, "beta": 95.81, "gamma": 109.93}, "sites": [["K", "2i", 0.358, 0.707, 0.2406], ["Ca", "1a", 0, 0, 0], ["Cr", "2i", 0.3239, 0.6492, 0.7561], ["O", "2i", 0.0666, 0.9669, 0.2918], ["O", "2i", 0.1115, 0.6752, 0.8758], ["O", "2i", 0.2427, 0.3657, 0.6166], ["O", "2i", 0.358, 0.8091, 0.6312], ["O", "2i", 0.4134, 0.2646, 0.0888], ["H", "2i", 0.0537, 0.1516, 0.6739], ["H", "2i", 0.1336, 0.1193, 0.4043]], "relaxed_in": "r²SCAN", "starting_structure": "a calculated one from the Open Quantum Materials Database"}, "ground_state": {"method": "r²SCAN", "program": "our DFT code", "energy_above_hull_meV_per_atom": 0, "magnetic_order": "none"}, "run_times": {"this_property": ["Our DFT code, r²SCAN single point with Bader charges (19 atoms, 160 k-points): 25 s on 16 vCPUs (Intel Xeon)."]}}